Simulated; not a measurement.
{"property": "core-level binding energies and their shifts (XPS)", "surface": "fluorinated bixbyite In₂O₃(111), with 10.1 F per nm²", "species": "The face's own top atoms, with nothing added.", "structure_from": "r²SCAN+rVV10 in our DFT code relaxed it.", "series": ["Core levels of bixbyite In₂O₃(111), changing how the surface is ended"], "slab": "The slab was cut from the bulk crystal, with 3 trilayers, of which the lowest is held. Some of the top layer's O were each exchanged for two F, at places that were sought with the learned potential PET-MAD and ranked in r²SCAN+rVV10. That layer is a disordered oxyfluoride, with one F in nine below the plane of its In. Its back is bare and relaxed. Here its cell has 63 O, 48 In and 18 F in all, on 1.78 nm². The ending has many forms. This is the lowest that a search found in this cell, and an adsorbate may bring about a lower one. The slab's highest filled level lies in its lower half, about 0.3 eV inside the upper half's gap.", "definition": "A binding energy is the energy that takes one electron out of that atom's core shell, with the other electrons relaxed and the nuclei held, as in the main line of an X-ray photoelectron spectrum (XPS). It counts from the clean face's vacuum level, with the substrate's own lines held where they are on the clean face, as spectra are aligned in practice. A measured spectrum counts from the sample's Fermi level, and so lies several eV lower, so it's the distances between the lines here, the substrate's included, that compare with one. A shift is this line less the other, so that a positive one is a higher binding energy. Its initial-state part is the change in the depth of the shell's Kohn–Sham level without a hole, and its final-state part is the rest, which is negative where the hole is better screened. Satellites, multiplets and vibrations are left out.", "method": "Plane-wave PAW DFT in VASP 6.6.1, in r²SCAN, HSE06 and PBEsol, all on that one structure, with a cutoff of 450 eV, real-space projectors, Gaussian smearing of 0.05 eV, the Γ point, and the Coulomb kernel cut off across the vacuum. The PAW files are O, In_d and F. Each energy is the difference of two self-consistent total energies, with and without the hole (ΔSCF). The hole is spherical and has no spin, and the rest of the core is frozen. The runs have no spin. The electron leaves the slab. Our own classical correction turns the thin slab, with a hole in every cell, into a thick solid with one hole. It treats the hole as a charge in a layered dielectric (after Komsa and Pasquarello, Phys. Rev. Lett. 110, 095505, 2013), whose permittivity is the slab's own answer to a field in r²SCAN. With a hole the bands' fillings are held, with few or no empty bands, so VASP's warnings of too few bands and of their order are expected. The energy is minimised until a step gains under 3 meV, or for at most 16 steps (twice, if those still gain over 30), in PBEsol from the ground state's orbitals, and then in each other functional from the last one's. That aims at the state which grows out of the ground state, though where the hole pulls an empty level down, electrons can drift into it. Charges are Bader's, from critic2, and count the hole's own. They're only a rough guide to a shift, since a hole makes its atom's basin swell, and the border between two atoms of one element moves easily. A bond here is a distance within about 0.4 Å of the sum of two covalent radii.", "scale": "The calculation gives only differences, so each functional is made to match one measured line of each element, which no shift depends on: F 1s at 694.31 eV in HF gas (as given by Beach, 1985); In 3d5/2 at 443.9 eV from the Fermi level in indium (as given by the X-Ray Data Booklet), with HSE06 made to match r²SCAN on InMe3 gas instead; O 1s at 539.9 eV in H2O gas (as given by Ozaki et al., 2016). ", "known_errors": "Our lab check was on OH, water and small molecules on oxides, half of them on TiO₂. r²SCAN missed 14 measured shifts between two lines of one element in one sample by 0.30 eV on average, or 11% of their mean size (HSE06 by 0.31 eV and PBEsol by 0.29 eV), and by 1.1 at most, and had the right sign in 14 of the 14 of 0.2 eV or more. It missed 4 distances between lines of unlike elements by 0.34 eV on average, or 0.16% (HSE06 by 0.26 eV and PBEsol by 0.53 eV), and by 0.5 at most. That met our own marks. It had no case like this one, with such a species on this sort of substrate, so these values' errors may be larger. The scale of In is set in a metallic crystal, and carries over to other materials less well. On such scales r²SCAN's binding energies of gases were off from measurements by -0.1 to +0.1 eV for Sn, -1.2 to -0.3 eV for Ti, -1.1 to -0.3 eV for Cr, +0.3 to +0.4 eV for Fe and +0.2 to +0.9 eV for Co (at most 0.3%), and no other element was tested. A distance between such a line and another element's has that error too, and shifts between like compounds should be surer. On the molecules by which we chose the PAW files, r²SCAN's shifts differed on average from those of all-electron PySCF, whose whole core relaxes, by 0.03 eV for F (3%; 8 molecules; 0.01 eV in the final-state part alone), 0.04 eV for In (2%; 3 molecules; 0.08 eV in the final-state part alone) and 0.03 eV for O (2%; 8 molecules; 0.05 eV in the final-state part alone). In tests on a few insulators and semiconductors, a line moved by 0.03 eV on average and 0.16 at most with the holes twice as far apart, at the same coverage (21 holes, in PBEsol); by 0.03 eV on average and 0.10 at most with a thicker slab (9 holes, in PBEsol); by 0.01 eV on average and 0.08 at most with a finer k-mesh (15 holes, in PBEsol); by 0.03 eV on average and 0.13 at most with a cutoff of 600 eV and exact projectors (9 holes, in r²SCAN). Between our thin slabs of one compound, the distance of the substrate's own lines from each other varies by up to about 0.4 eV (0.7 in SrTiO₃). A line also depends on its structure: bonds 0.02 Å shorter moved one molecule's Hf 4f by 0.22 eV.", "substrate": {"about": "Its own lines are of a hole on one atom near the clean slab's middle, which is only 5 Å under its outermost atoms, moved by their initial-state shifts to the mean of that element's atoms there.", "binding_energy_eV": {"In 3d5/2": {"r²SCAN": 450.53, "HSE06": 450.62, "PBEsol": 450.44}, "O 1s": {"r²SCAN": 536.09, "HSE06": 536.12, "PBEsol": 536.25}}, "standard_deviation_of_those_atoms'_levels_in_r²SCAN_eV": {"In": 0.17, "O": 0.2}, "electronic_permittivity_in_the_slab's_middle_in_r²SCAN": 4.3}, "lines": [{"line": "F 1s", "atom": "F1", "which_is": "F bonded to In", "atoms_like_it_with_itself": 1, "bond_lengths_ang": {"In": [1.96]}, "height_over_the_clean_face's_outermost_heavy_atom_ang": 0.0, "binding_energy_eV": {"r²SCAN": 688.7, "HSE06": 688.62, "PBEsol": 688.73}, "in_r²SCAN": {"bader_charge_without_and_with_the_hole_e": [-0.72, 0.02], "correction_for_the_hole's_images_already_included_eV": 1.84}}, {"line": "In 3d5/2", "atom": "In2", "which_is": "In bonded to 4 F and 2 O", "atoms_like_it_with_itself": 1, "bond_lengths_ang": {"F": [2.07, 2.16, 2.17, 2.35], "O": [2.1, 2.13]}, "height_over_the_clean_face's_outermost_heavy_atom_ang": -1.3, "binding_energy_eV": {"r²SCAN": 451.68, "HSE06": 451.82, "PBEsol": 451.46}, "shifts": [{"from": "the substrate's own line", "eV": {"r²SCAN": 1.15, "HSE06": 1.21, "PBEsol": 1.02}, "initial-state_part_in_r²SCAN_eV": 0.68, "final-state_part_in_r²SCAN_eV": 0.47}], "in_r²SCAN": {"bader_charge_without_and_with_the_hole_e": [2.08, 2.53], "correction_for_the_hole's_images_already_included_eV": 1.69}}, {"line": "O 1s", "atom": "O3", "which_is": "O bonded to 3 In", "atoms_like_it_with_itself": 3, "bond_lengths_ang": {"In": [2.05, 2.09, 2.17]}, "height_over_the_clean_face's_outermost_heavy_atom_ang": -1.4, "binding_energy_eV": {"r²SCAN": 536.12, "HSE06": 536.13, "PBEsol": 536.27}, "shifts": [{"from": "the substrate's own line", "eV": {"r²SCAN": 0.03, "HSE06": 0.01, "PBEsol": 0.03}, "initial-state_part_in_r²SCAN_eV": -0.27, "final-state_part_in_r²SCAN_eV": 0.3}], "in_r²SCAN": {"bader_charge_without_and_with_the_hole_e": [-1.21, -0.76], "range_of_the_like_atoms'_initial-state_shifts_from_this_one_eV": [-0.27, 0.26], "correction_for_the_hole's_images_already_included_eV": 1.69}}, {"line": "F 1s", "atom": "F4", "which_is": "F bonded to 2 In", "atoms_like_it_with_itself": 9, "bond_lengths_ang": {"In": [2.12, 2.21]}, "height_over_the_clean_face's_outermost_heavy_atom_ang": -0.5, "binding_energy_eV": {"r²SCAN": 690.28, "HSE06": 690.23, "PBEsol": 690.23}, "in_r²SCAN": {"bader_charge_without_and_with_the_hole_e": [-0.74, -0.01], "range_of_the_like_atoms'_initial-state_shifts_from_this_one_eV": [-0.17, 0.82], "correction_for_the_hole's_images_already_included_eV": 1.76}}, {"line": "F 1s", "atom": "F5", "which_is": "F bonded to 3 In", "atoms_like_it_with_itself": 4, "bond_lengths_ang": {"In": [2.15, 2.2, 2.28]}, "height_over_the_clean_face's_outermost_heavy_atom_ang": -1.2, "binding_energy_eV": {"r²SCAN": 691.32, "HSE06": 691.27, "PBEsol": 691.19}, "in_r²SCAN": {"bader_charge_without_and_with_the_hole_e": [-0.76, -0.04], "range_of_the_like_atoms'_initial-state_shifts_from_this_one_eV": [-0.09, 0.12], "correction_for_the_hole's_images_already_included_eV": 1.71}}, {"line": "In 3d5/2", "atom": "In6", "which_is": "In bonded to 3 F and 3 O", "atoms_like_it_with_itself": 1, "bond_lengths_ang": {"F": [1.96, 2.22, 2.28], "O": [2.12, 2.13, 2.32]}, "height_over_the_clean_face's_outermost_heavy_atom_ang": -1.8, "binding_energy_eV": {"r²SCAN": 450.61, "HSE06": 450.69, "PBEsol": 450.47}, "shifts": [{"from": "the substrate's own line", "eV": {"r²SCAN": 0.08, "HSE06": 0.07, "PBEsol": 0.03}, "initial-state_part_in_r²SCAN_eV": -0.35, "final-state_part_in_r²SCAN_eV": 0.43}], "in_r²SCAN": {"bader_charge_without_and_with_the_hole_e": [2.05, 2.53], "correction_for_the_hole's_images_already_included_eV": 1.68}}, {"line": "In 3d5/2", "atom": "In7", "which_is": "In bonded to 3 O and 3 F", "atoms_like_it_with_itself": 3, "bond_lengths_ang": {"O": [2.06, 2.12, 2.13], "F": [2.16, 2.2, 2.26]}, "height_over_the_clean_face's_outermost_heavy_atom_ang": -1.9, "binding_energy_eV": {"r²SCAN": 451.32, "HSE06": 451.43, "PBEsol": 451.15}, "shifts": [{"from": "the substrate's own line", "eV": {"r²SCAN": 0.79, "HSE06": 0.82, "PBEsol": 0.71}, "initial-state_part_in_r²SCAN_eV": 0.46, "final-state_part_in_r²SCAN_eV": 0.33}], "in_r²SCAN": {"bader_charge_without_and_with_the_hole_e": [2.03, 2.49], "range_of_the_like_atoms'_initial-state_shifts_from_this_one_eV": [-0.09, 0.17], "correction_for_the_hole's_images_already_included_eV": 1.64}}, {"line": "In 3d5/2", "atom": "In8", "which_is": "In bonded to 2 F and 4 O", "atoms_like_it_with_itself": 7, "bond_lengths_ang": {"F": [2.15, 2.16], "O": [2.17, 2.18, 2.24, 2.28]}, "height_over_the_clean_face's_outermost_heavy_atom_ang": -2.1, "binding_energy_eV": {"r²SCAN": 451.19, "HSE06": 451.28, "PBEsol": 451.01}, "shifts": [{"from": "the substrate's own line", "eV": {"r²SCAN": 0.66, "HSE06": 0.66, "PBEsol": 0.57}, "initial-state_part_in_r²SCAN_eV": 0.37, "final-state_part_in_r²SCAN_eV": 0.29}], "in_r²SCAN": {"bader_charge_without_and_with_the_hole_e": [2.03, 2.48], "range_of_the_like_atoms'_initial-state_shifts_from_this_one_eV": [-0.36, 0.25], "correction_for_the_hole's_images_already_included_eV": 1.64}}, {"line": "In 3d5/2", "atom": "In9", "which_is": "In bonded to 3 O and 4 F", "atoms_like_it_with_itself": 1, "bond_lengths_ang": {"O": [2.09, 2.18, 2.4], "F": [2.11, 2.15, 2.17, 2.27]}, "height_over_the_clean_face's_outermost_heavy_atom_ang": -1.9, "binding_energy_eV": {"r²SCAN": 451.22, "HSE06": 451.3, "PBEsol": 451.03}, "shifts": [{"from": "the substrate's own line", "eV": {"r²SCAN": 0.68, "HSE06": 0.69, "PBEsol": 0.59}, "initial-state_part_in_r²SCAN_eV": 0.29, "final-state_part_in_r²SCAN_eV": 0.39}], "in_r²SCAN": {"bader_charge_without_and_with_the_hole_e": [2.08, 2.55], "correction_for_the_hole's_images_already_included_eV": 1.66}}, {"line": "In 3d5/2", "atom": "In10", "which_is": "In bonded to 4 F and 3 O", "atoms_like_it_with_itself": 1, "bond_lengths_ang": {"F": [2.1, 2.14, 2.24, 2.24], "O": [2.12, 2.2, 2.28]}, "height_over_the_clean_face's_outermost_heavy_atom_ang": -2.1, "binding_energy_eV": {"r²SCAN": 451.57, "HSE06": 451.68, "PBEsol": 451.35}, "shifts": [{"from": "the substrate's own line", "eV": {"r²SCAN": 1.04, "HSE06": 1.06, "PBEsol": 0.91}, "initial-state_part_in_r²SCAN_eV": 0.65, "final-state_part_in_r²SCAN_eV": 0.39}], "in_r²SCAN": {"bader_charge_without_and_with_the_hole_e": [2.08, 2.55], "correction_for_the_hole's_images_already_included_eV": 1.64}}], "agreement_of_the_functionals": {"shifts_whose_sign_they_agree_on": 5, "shifts_whose_sign_they_disagree_on": 0, "other_shifts_within_0.1_eV_of_zero_in_one_or_more": 2, "their_mean_span": "0.10 eV, or 16% of the shifts' mean size"}, "structure": {"about": "In Å, with z along the outward normal. The atoms with lines are numbered, and the slab's nearest atoms follow.", "cell_ang": [[14.324, 0.0, 0.0], [-7.162, 12.405, 0.0], [0.0, 0.0, 19.0]], "atoms": ["F1 0.00 0.00 0.00", "In2 -5.81 -2.95 -1.31", "O3 -3.91 1.70 -1.42", "F4 0.42 -5.18 -0.53", "F5 -2.16 -1.60 -1.22", "In6 -0.11 -0.79 -1.79", "In7 -2.59 -3.64 -1.91", "In8 -2.16 2.78 -2.11", "In9 -3.73 -0.31 -1.95", "In10 -7.88 -0.53 -2.08", "In -5.50 2.88 -1.95", "O -2.28 -5.67 -1.82", "F -4.34 -4.23 -0.61", "O -7.33 -2.65 -2.73", "F -7.23 -1.59 -0.39", "F -4.68 -1.36 -0.38", "O -0.43 -0.82 -3.89", "O -4.23 -2.54 -2.67", "O -9.55 0.75 -2.38", "In -0.36 -6.49 -2.00", "O -2.03 -3.62 -3.97", "O 1.74 -1.78 -1.46", "F -5.82 -0.20 -2.55", "F -0.57 2.57 -0.67", "F -1.71 0.67 -2.25", "F -0.47 -3.19 -1.83", "O -3.71 -0.22 -4.13", "O -3.76 4.08 -2.82", "O -7.79 -0.38 -4.28", "In 1.62 -3.82 -1.80", "O -0.31 3.76 -2.91", "F -9.67 -1.75 -1.52", "F -7.27 1.49 -1.33", "O -2.31 2.34 -4.34"]}, "run_times": ["the ground state of a slab in VASP, in PBEsol and then r²SCAN and then HSE06, with its answer to a field (129 atoms): 5,330 s on 16 vCPUs (AMD EPYC).", "a core hole of a slab in VASP, in PBEsol and then r²SCAN and then HSE06, 12 runs (129 atoms): 1,620 to 3,170 s each on 16 vCPUs (AMD EPYC, Intel Xeon)."]}